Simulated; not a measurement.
{"formula": "C2H10F7N2Ta", "space_group": "C2/c", "property": "relaxed structure and formation energy", "method": {"name": "r²SCAN+rVV10", "program": "dft", "known_error": "On molecular and organic crystals with hydrogen in our tests, none with a Hubbard U, it put 14 formation energies 0.1 eV per atom below their measured enthalpies, and made volumes 5% too small, on average. Its competing phases and elements may have used any of our builds. Put on one zero, their energies agreed within 0.13 meV per atom in nine of ten, but about one magnetic run in fifty ended in another state."}, "notes": ["The values with spin–orbit coupling rest on a further run, with no atom moved. All the others leave it out.", "The hull is built from a list of measured and predicted phases of these elements, in the same method. Most of those were relaxed by a learned potential and then loosely by DFT, which in a few left the potential's cell as it was.", "In our tests the cohesive energies of 22 transition metals missed by 0.4 eV per atom on average, and a compound carries its elements' errors in proportion.", "The formation energy leaves out zero-point energy, which matters with so much hydrogen, and in our tests those of compounds rich in N–H bonds lay 0.06 to 0.19 eV per atom below their measured enthalpies.", "The cohesive energy is relative to free atoms, and not to free molecules.", "The groups are judged by their atoms' distances, and leave out bonds to metals.", "A label such as H1 counts that element's sites, in the structure's order.", "The formation energy is relative to N₂ molecules, H₂ molecules, bcc Ta, graphite and F₂ molecules.", "Our list of phases has no other structure of this formula, so none was compared.", "In a crystal of molecules, the gap in r²SCAN+rVV10 was typically 35 to 45% narrower than by G₀W₀ in our tests.", "With spin–orbit coupling a gap in r²SCAN+rVV10 is usually too narrow, so it needn't be nearer the real one than the gap without."], "structure": {"cell": {"a": 9.697, "b": 7.565, "c": 11.463, "beta": 107.13}, "sites": [["N", "8f", 0.1617, 0.0102, 0.4425], ["H", "8f", 0.1095, 0.1277, 0.0819], ["H", "8f", 0.113, 0.1056, 0.5973], ["H", "8f", 0.124, 0.0819, 0.8743], ["H", "8f", 0.149, 0.1326, 0.4017], ["H", "8f", 0.2695, 0.0139, 0.9844], ["Ta", "4e", 0, 0.5498, 0.25], ["C", "8f", 0.0801, 0.0033, 0.0329], ["F", "4e", 0, 0.8166, 0.25], ["F", "8f", 0.0902, 0.3426, 0.3461], ["F", "8f", 0.0881, 0.3668, 0.9196], ["F", "8f", 0.1781, 0.4319, 0.7113]], "relaxed_in": "r²SCAN+rVV10", "before_relaxation": {"source": "a measured one from the Crystallography Open Database", "space_group": "C2/c", "cell": {"a": 9.91, "b": 7.577, "c": 11.594, "beta": 106.92}, "sites": [["N", "8f", 0.1574, 0.0094, 0.4416], ["H", "8f", 0.104, 0.107, 0.075], ["H", "8f", 0.107, 0.087, 0.588], ["H", "8f", 0.126, 0.065, 0.882], ["H", "8f", 0.146, 0.121, 0.405], ["H", "8f", 0.246, 0.01, 0.974], ["Ta", "4e", 0, 0.5464, 0.25], ["C", "8f", 0.0787, 0.0038, 0.0318], ["F", "4e", 0, 0.811, 0.25], ["F", "8f", 0.0859, 0.3396, 0.345], ["F", "8f", 0.0993, 0.3698, 0.9137], ["F", "8f", 0.1674, 0.4421, 0.7018]]}}, "values": {"formation_energy_eV_per_atom": -1.515, "energy_above_hull_meV_per_atom": 0, "cohesive_energy_eV_per_atom": 4.37, "band_gap_eV": 6.12, "gap_is_direct": false, "least_direct_gap_eV": 6.17, "density_g_per_cm3": 3.11, "volume_Å3_per_atom": 9.13, "magnetic_order": "none", "formation_energy_with_spin_orbit_eV_per_atom": -1.514, "band_gap_with_spin_orbit_eV": 6.01, "least_direct_gap_with_spin_orbit_eV": 6.05, "covalent_groups_of_non_metals_per_formula_unit": {"C2H10N2": 1}, "dimensions_of_bonding": 0, "is_polar": false, "nearest_neighbours_Å": {"N–H": 1.03, "H–C": 1.09, "H–F": 1.74, "Ta–F": 1.91}, "neighbours": {"N": "3 H at 1.03 Å and 1 C at 1.48 Å", "H1 and H2": "1 C at 1.09 Å", "H3, H4 and H5": "1 N at 1.03 Å, facing 1 F at 1.74 to 1.75 Å (N–H···F 153 to 166°)", "Ta": "7 F at 1.91 to 2.02 Å [TaF₇ pentagonal bipyramid]", "C": "2 H at 1.09 Å (109° apart), 1 N at 1.48 Å and 1 C at 1.52 Å (N–C–C 109°)", "F1": "2 H at 1.75 Å (bonded to other atoms) and 1 Ta at 2.02 Å", "F2 and F3": "1 H at 1.74 Å (bonded to another atom) and 1 Ta at 1.97 to 1.98 Å", "F4": "1 Ta at 1.91 Å"}, "lowest_mixture_of_other_formulas": [{"formula": "NH4HF2", "space_group": "Pmna", "share_of_atoms": 0.364, "formation_energy_eV_per_atom": -1.183, "structure_is_from": "the Materials Project"}, {"formula": "Ta(NH3)3F5", "space_group": "P2_1/c", "share_of_atoms": 0.273, "formation_energy_eV_per_atom": -1.522, "structure_is_from": "the Materials Project"}, {"formula": "TaF5", "space_group": "C2/m", "share_of_atoms": 0.182, "formation_energy_eV_per_atom": -3.488, "structure_is_from": "the Materials Project"}, {"formula": "CH4", "space_group": "I-43m", "share_of_atoms": 0.114, "formation_energy_eV_per_atom": -0.258, "structure_is_from": "the Materials Project"}, {"formula": "C", "share_of_atoms": 0.068}], "energy_above_that_mixture_meV_per_atom": -6}, "measured": ["Measured at 100 K: a = 9.910 Å, b = 7.577 Å, c = 11.594 Å and β = 106.92° (Lu et al., Crystal Growth & Design, 2014; COD 4509859). The relaxed volume is 3.5% smaller. In the measured cell, the relaxed fractional coordinates put every atom but H within 0.15 Å of its measured place, and every H within 0.24 Å. A measured place of H is often rough, above all where it was found with X-rays, which hardly see H and put it too near the atom that it is bonded to.", "Measured: volume 9.46 Å³/atom (100 K, diffraction)."], "notes_on_the_results": {"notes": ["DFT reaches this structure both by itself and after a learned potential has taken the relaxation's first steps. No distortion of lower symmetry was looked for, except any that an order of spins or orbitals brings, so the crystal may be unstable against one.", "The strongest bonds, judged by their lengths, form separate C₂H₁₀N₂ and TaF₇ groups, and the shortest contact between those is H–F at 1.74 Å. Between atoms other than H it is N–F at 2.70 Å.", "The relaxed crystal is itself among the listed phases, and the Materials Project or the COD lists a sample in its space group.", "No moments survive from a start with parallel spins.", "The band gap is indirect, from the zone-boundary point k = (1, 0, 0) to Γ. The least direct gap lies at the zone-boundary point k = (1, 0, 0). Here k is in the reciprocal axes of the conventional cell."]}, "run_times": {"relaxation_and_ground_state": ["The learned potential PET-MAD, first guess at the structure, which DFT may not use (44 atoms): 12 s on 4 vCPUs (AMD EPYC).", "r²SCAN+rVV10 single point, 2 runs (44 atoms, 24 k-points, spin-polarised): 9 to 11 s each on 16 vCPUs (Intel Xeon).", "r²SCAN+rVV10 single point (44 atoms, 18 k-points): 16 s on 4 vCPUs (Intel Xeon).", "r²SCAN+rVV10 relaxation, 4 runs (44 atoms): from 6 s (16 k-points, 3 steps) to 21 s (24 k-points, 11 steps) on 16 vCPUs, summing to 49 s.", "r²SCAN+rVV10 single point with band energies, 2 runs (44 atoms, 24 k-points): 11 s (bands at 78 k-points) and 18 s (bands at 51 k-points) on 16 vCPUs (Intel Xeon).", "r²SCAN+rVV10+SOC single point with band energies, 2 runs (44 atoms, 18 k-points): 18 s (with a search for the band edges over many further k-points) and 20 s (bands at 10 k-points) on 16 vCPUs (Intel Xeon).", "Together these used 38 vCPU-minutes."]}}